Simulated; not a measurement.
{"formula": "C9H12BrN3O4S", "space_group": "P-1", "property": "electric field gradients and quadrupole couplings", "method": {"name": "r²SCAN+rVV10", "program": "dft", "known_error": "In our tests on 74 crystals, 83 quadrupole couplings of various elements lay typically 10% from the measured ones, and within 25% four times in five, though small ones can be far off."}, "notes": ["The gradients are for atoms at rest. Vzz is the tensor's principal value of largest size. A coupling is the size of eQVzz/h, for the isotope's tabulated quadrupole moment Q (Stone, IAEA, INDC(NDS)-0833, 2021). A site's number counts its element's sites in the structure's order.", "Our tests had no ²H, and no ¹⁴N in a molecule. Where water or a CH₃, NH₃ or NH₄ group turns, a measured coupling is an average, and can be far smaller.", "The remaining notes are on the crystal's structure and ground state.", "In a crystal of molecules, the gap in r²SCAN+rVV10 was typically 35 to 45% narrower than by G₀W₀ in our tests."], "caution": "Some of these results are doubtful; see the notes after them.", "structure": {"cell": {"a": 6.293, "b": 9.404, "c": 10.718, "alpha": 91.22, "beta": 102.76, "gamma": 107.41}, "sites": [["C", "2i", 0.0429, 0.1571, 0.4104], ["C", "2i", 0.1039, 0.6565, 0.6308], ["C", "2i", 0.1614, 0.9625, 0.9052], ["C", "2i", 0.1769, 0.7316, 0.5312], ["C", "2i", 0.2304, 0.3367, 0.8343], ["C", "2i", 0.2634, 0.7365, 0.964], ["C", "2i", 0.3303, 0.693, 0.4667], ["C", "2i", 0.4295, 0.7558, 0.3736], ["C", "2i", 0.4225, 0.316, 0.6755], ["H", "2i", 0.0177, 1.0044, 0.8701], ["H", "2i", 0.0691, 0.3289, 0.7667], ["H", "2i", 0.1403, 0.082, 0.4013], ["H", "2i", 0.1395, 0.5614, 0.6744], ["H", "2i", 0.1921, 0.622, 0.9855], ["H", "2i", 0.1969, 0.2814, 0.9193], ["H", "2i", 0.2554, 1.0193, 1.0001], ["H", "2i", 0.2752, 0.9859, 0.8392], ["H", "2i", 0.3333, 0.4538, 0.8602], ["H", "2i", 0.3673, 0.7409, 0.8935], ["H", "2i", 0.3704, 0.8021, 0.0528], ["H", "2i", 0.3766, 0.5951, 0.499], ["O", "2i", 0.1744, 0.4505, 0.1741], ["O", "2i", 0.3118, 0.2281, 0.2137], ["O", "2i", 0.3568, 0.2585, 0.7791], ["O", "2i", 0.3683, 0.4202, 0.6284], ["N", "2i", 0.0385, 0.2732, 0.3328], ["N", "2i", 0.0782, 0.8017, 0.919], ["N", "2i", 0.0817, 0.8465, 0.5072], ["S", "2i", 0.1341, 0.2965, 0.1956], ["Br", "2i", 0.3875, 0.9306, 0.3012]], "relaxed_in": "r²SCAN+rVV10", "starting_structure": "a measured one from the Crystallography Open Database"}, "values": {"sites": {"C1": {"Vzz_1e21_V_per_m2": -3.12, "asymmetry": 0.23}, "C2": {"Vzz_1e21_V_per_m2": -2.9, "asymmetry": 0.24}, "C3": {"Vzz_1e21_V_per_m2": 3.56, "asymmetry": 0.08}, "C4": {"Vzz_1e21_V_per_m2": -1.49, "asymmetry": 0.25}, "C5": {"Vzz_1e21_V_per_m2": 4.85, "asymmetry": 0.04}, "C6": {"Vzz_1e21_V_per_m2": 3.75, "asymmetry": 0.12}, "C7": {"Vzz_1e21_V_per_m2": 3.64, "asymmetry": 0.28}, "C8": {"Vzz_1e21_V_per_m2": 3.24, "asymmetry": 0.49}, "C9": {"Vzz_1e21_V_per_m2": -3.06, "asymmetry": 0.94}, "H1": {"Vzz_1e21_V_per_m2": 2.75, "asymmetry": 0.07, "isotope": "2H", "quadrupole_coupling_size_MHz": 0.19, "highest_NQR_line_MHz": 0.146}, "H2": {"Vzz_1e21_V_per_m2": 2.72, "asymmetry": 0.08, "isotope": "2H", "quadrupole_coupling_size_MHz": 0.188, "highest_NQR_line_MHz": 0.144}, "H3": {"Vzz_1e21_V_per_m2": 2.78, "asymmetry": 0.08, "isotope": "2H", "quadrupole_coupling_size_MHz": 0.192, "highest_NQR_line_MHz": 0.148}, "H4": {"Vzz_1e21_V_per_m2": 2.9, "asymmetry": 0.07, "isotope": "2H", "quadrupole_coupling_size_MHz": 0.2, "highest_NQR_line_MHz": 0.154}, "H5": {"Vzz_1e21_V_per_m2": 2.77, "asymmetry": 0.08, "isotope": "2H", "quadrupole_coupling_size_MHz": 0.191, "highest_NQR_line_MHz": 0.147}, "H6": {"Vzz_1e21_V_per_m2": 2.77, "asymmetry": 0.09, "isotope": "2H", "quadrupole_coupling_size_MHz": 0.191, "highest_NQR_line_MHz": 0.148}, "H7": {"Vzz_1e21_V_per_m2": 2.73, "asymmetry": 0.07, "isotope": "2H", "quadrupole_coupling_size_MHz": 0.188, "highest_NQR_line_MHz": 0.145}, "H8": {"Vzz_1e21_V_per_m2": 2.62, "asymmetry": 0.07, "isotope": "2H", "quadrupole_coupling_size_MHz": 0.181, "highest_NQR_line_MHz": 0.139}, "H9": {"Vzz_1e21_V_per_m2": 2.74, "asymmetry": 0.09, "isotope": "2H", "quadrupole_coupling_size_MHz": 0.189, "highest_NQR_line_MHz": 0.146}, "H10": {"Vzz_1e21_V_per_m2": 2.6, "asymmetry": 0.08, "isotope": "2H", "quadrupole_coupling_size_MHz": 0.179, "highest_NQR_line_MHz": 0.138}, "H11": {"Vzz_1e21_V_per_m2": 2.72, "asymmetry": 0.07, "isotope": "2H", "quadrupole_coupling_size_MHz": 0.188, "highest_NQR_line_MHz": 0.145}, "H12": {"Vzz_1e21_V_per_m2": 2.63, "asymmetry": 0.05, "isotope": "2H", "quadrupole_coupling_size_MHz": 0.182, "highest_NQR_line_MHz": 0.139}, "O1": {"Vzz_1e21_V_per_m2": 11.7, "asymmetry": 0.16, "isotope": "17O", "quadrupole_coupling_size_MHz": 7.25, "highest_NQR_line_MHz": 2.16}, "O2": {"Vzz_1e21_V_per_m2": 11.8, "asymmetry": 0.15, "isotope": "17O", "quadrupole_coupling_size_MHz": 7.28, "highest_NQR_line_MHz": 2.17}, "O3": {"Vzz_1e21_V_per_m2": 15.8, "asymmetry": 0.41, "isotope": "17O", "quadrupole_coupling_size_MHz": 9.77, "highest_NQR_line_MHz": 2.84}, "O4": {"Vzz_1e21_V_per_m2": -13.6, "asymmetry": 0.21, "isotope": "17O", "quadrupole_coupling_size_MHz": 8.44, "highest_NQR_line_MHz": 2.51}, "N1": {"Vzz_1e21_V_per_m2": -5.77, "asymmetry": 0.39, "isotope": "14N", "quadrupole_coupling_size_MHz": 2.85, "highest_NQR_line_MHz": 2.41}, "N2": {"Vzz_1e21_V_per_m2": -10.8, "asymmetry": 0.23, "isotope": "14N", "quadrupole_coupling_size_MHz": 5.32, "highest_NQR_line_MHz": 4.3}, "N3": {"Vzz_1e21_V_per_m2": -8.4, "asymmetry": 0.04, "isotope": "14N", "quadrupole_coupling_size_MHz": 4.15, "highest_NQR_line_MHz": 3.15}, "S": {"Vzz_1e21_V_per_m2": 6.62, "asymmetry": 0.53, "isotope": "33S", "quadrupole_coupling_size_MHz": 11.1, "highest_NQR_line_MHz": 5.81}, "Br": {"Vzz_1e21_V_per_m2": 76.1, "asymmetry": 0.15, "Vzz_axis": "towards a neighbouring C", "isotope": "79Br", "quadrupole_coupling_size_MHz": 568, "highest_NQR_line_MHz": 285}}}, "ground_state": {"method": "r²SCAN+rVV10", "program": "dft", "energy_above_hull_meV_per_atom": 321, "magnetic_order": "none"}, "notes_on_the_results": {"notes": ["By Löwdin's projections, Br's p orbital along the axis of Vzz holds 1.19 electrons, and the two across it 1.93 each on average. These counts move charge from anions to cations, so they compare only between sites with like neighbours, and to about 0.03 electron. In our tests such counts followed large changes of a gradient, but not always those of about 10%.", "Where the asymmetry is near 1, Vzz's sign and axis say little.", "The remaining notes are on the crystal's structure and ground state.", "Its volume ends 7% smaller than in the measured structure from which it began. The calculation leaves out thermal and zero-point expansion."]}, "run_times": {"this_property": ["r²SCAN+rVV10 single point with electric field gradients (60 atoms, 72 k-points): 24 s on 16 vCPUs (AMD EPYC).", "r²SCAN+rVV10 single point (60 atoms, 72 k-points): 55 s on 16 vCPUs (Intel Xeon).", "Together these used 21 vCPU-minutes."]}}